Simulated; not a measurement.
{"material": "amorphous In₆₅Ga₃₅ oxide", "family": "amorphous oxide semiconductors", "design": {"base": "In", "second": "Ga", "second_percent": 35, "third": null, "third_percent": 0, "fourth": null, "fourth_percent": 0}, "nominal_atomic_percent": {"Ga": 14.0, "In": 26.0, "O": 60.0}, "method": "One cell of this glass, which learned potentials quenched from the melt and DFT then relaxed. One cell's values scatter about the glass's. Springs kept the hot anions from pairing. So fast a quench leaves more disorder than a real glass has, and the composition may really crystallise or unmix. VASP then calculated the cells in r²SCAN+rVV10 at one k-point, without spin. A cell counts as relaxed if no force is over 0.15 eV/Å. A learned potential proposes how the ions follow a strain or a field, and directions in which it slides are pinned. That can leave one cell's modulus a fifth too high. The moduli are Voigt's averages, an upper bound. Neighbours are counted within 1.32 times the cation's usual distance to its three nearest anions, and their means are over the cations. The mean bond length averages each kind of bond's median. The formation energy is from the elements' crystals and molecules, whose runs had their own cutoff and k-meshes, with no correction. The electrons' responses are plain r²SCAN's. ε∞ is from our DFT code, by perturbation theory on a 3×3×3 mesh, with the cells as VASP had relaxed them. The ions' part of κ is VASP's, with Born charges from a finite field at one k-point. The spectrum is VASP's, of independent electrons on a 3×3×3 mesh, with the empty bands raised by HSE06's shift. Tauc's line is fitted where α is 30,000 to 200,000 per cm, and no gap is given where it ends well below the cells' lowest transitions. The index is at 633 nm, from our DFT code's ε∞, with that spectrum's dispersion.", "check_against_measurements": {"summary": "Against measurements on dense films and bulk glasses of oxides and oxynitrides, this method's mean error, and its root-mean-square error in a change, were: density 1% low and 5% (45 cases); Young's modulus 18% low and 21% (29 cases); index 1% high and 3% (34 cases); dielectric constant κ 3% low and 37% (76 cases); Tauc gap 13% low and 23% (31 cases, and 1 with no value). Over amorphous materials of all sorts, they were 1% high and 2% for 50 bond lengths, and 1% high and 13% for 53 coordination numbers. No formation energy or thermal conductivity was compared. Those cases had ε∞ from VASP's finite field at one k-point, so the index and κ with our DFT code's ε∞ haven't been compared with measurements.", "properties": {"density": {"bar": "met", "least_change_taken_as_resolved": "12%"}, "Young's modulus": {"bar": "missed, with an error in a change of 21% (23% among films), against a bar of 11% and 64% for predicting no change", "least_change_taken_as_resolved": "26%"}, "refractive index": {"bar": "missed, with an error in a change of 4.1% among films, against a bar of 3.5% and 19% for predicting no change", "least_change_taken_as_resolved": "7%"}, "dielectric constant κ": {"bar": "missed, with an error in a change of 37% (45% among films), against a bar of 15% and 90% for predicting no change", "least_change_taken_as_resolved": "57%"}, "mean bond length": {"bar": "missed, with an error in a change of 2.7% among films, against a bar of 2% and 22% for predicting no change", "least_change_taken_as_resolved": "4%"}, "mean coordination number": {"bar": "missed, with an error in a change of 13% (15% among films), against a bar of 10% and 69% for predicting no change", "least_change_taken_as_resolved": "17%"}}}, "atoms_in_the_cell": {"Ga": 14, "In": 26, "O": 60}, "density_g_per_cm3": 6.425, "youngs_modulus_gpa": 91.875, "mean_coordination": 5.325, "mean_bond_length_angstrom": 2.077, "formation_energy_ev_per_atom": -1.848, "static_dielectric_constant": 15.119, "refractive_index": 2.122, "bulk_modulus_gpa": 89.03, "shear_modulus_gpa": 34.591, "electronic_dielectric_constant": 4.262, "hse06_gap_between_levels_at_gamma_ev": 2.361, "failures": [], "structure_from_the_learned_potential": {"cubic_cell_side_angstrom": 10.891, "positions_angstrom": {"Ga": [[0.042, 1.615, 8.269], [7.203, 4.829, 4.537], [7.847, 1.738, 3.736], [4.823, 3.027, 3.564], [10.645, 2.415, 2.139], [0.168, 10.696, 10.886], [8.176, 1.483, 6.787], [6.246, 9.773, 8.21], [4.872, 2.007, 7.748], [10.763, 1.029, 5.146], [4.643, 7.625, 10.309], [4.18, 7.852, 3.036], [4.704, 4.814, 9.104], [7.067, 6.765, 9.46]], "In": [[8.086, 0.465, 0.013], [0.536, 4.403, 10.504], [10.285, 9.19, 2.604], [2.334, 2.036, 10.42], [4.672, 10.211, 0.635], [5.44, 2.225, 0.31], [3.918, 4.978, 5.848], [8.02, 3.627, 8.852], [9.492, 9.717, 8.358], [9.043, 6.724, 6.807], [1.541, 7.894, 0.548], [6.923, 7.374, 2.159], [10.878, 4.279, 5.904], [1.872, 6.242, 4.021], [5.451, 7.656, 5.806], [8.264, 9.448, 5.129], [9.762, 7.037, 10.422], [2.718, 1.684, 5.676], [2.225, 0.375, 2.667], [5.107, 10.453, 4.381], [1.674, 6.486, 7.874], [8.347, 4.194, 1.083], [2.991, 9.996, 8.492], [3.802, 5.071, 1.61], [0.858, 9.174, 5.732], [9.793, 6.251, 3.318]], "O": [[7.443, 7.876, 6.198], [7.64, 9.879, 9.463], [5.846, 8.539, 3.867], [5.181, 9.629, 6.534], [9.324, 4.807, 10.073], [6.587, 3.081, 4.239], [9.515, 10.474, 1.176], [0.833, 2.42, 6.145], [3.826, 9.742, 2.697], [7.09, 0.144, 4.177], [5.548, 8.379, 0.839], [3.471, 0.859, 7.426], [6.706, 2.201, 7.693], [0.74, 1.469, 0.885], [0.29, 4.874, 3.898], [10.444, 4.113, 1.449], [3.556, 7.338, 4.78], [6.546, 5.105, 8.763], [5.886, 5.591, 5.555], [2.651, 6.903, 2.096], [2.436, 3.956, 0.461], [4.272, 3.003, 6.279], [1.182, 9.76, 1.524], [8.579, 8.067, 3.321], [6.325, 0.538, 1.093], [7.897, 5.349, 2.822], [5.275, 3.537, 1.831], [1.888, 5.437, 5.995], [9.831, 0.694, 9.586], [3.159, 8.694, 10.325], [1.033, 2.979, 9.043], [1.023, 6.391, 9.957], [4.545, 5.835, 10.613], [10.079, 10.296, 4.413], [7.87, 10.579, 6.97], [4.497, 2.949, 9.393], [3.503, 4.31, 3.8], [0.696, 1.698, 3.527], [4.024, 1.376, 3.934], [0.439, 7.802, 4.121], [9.377, 2.646, 7.667], [4.919, 10.601, 9.318], [1.574, 0.26, 9.527], [8.746, 2.284, 2.257], [3.697, 5.686, 7.888], [7.471, 2.714, 10.663], [9.026, 1.912, 5.171], [5.722, 7.873, 8.805], [1.935, 10.752, 4.872], [5.189, 6.331, 2.595], [8.836, 5.181, 5.37], [10.649, 5.598, 7.504], [9.977, 8.573, 6.632], [8.619, 7.377, 8.736], [10.758, 8.934, 10.007], [7.71, 6.577, 0.325], [10.533, 7.228, 1.483], [10.779, 0.224, 7.012], [2.048, 8.496, 7.364], [3.589, 1.098, 0.913]]}}, "structure_relaxed_by_dft": {"cubic_cell_side_angstrom": 10.835, "positions_angstrom": {"Ga": [[0.099, 1.608, 8.197], [7.153, 4.778, 4.537], [7.818, 1.707, 3.66], [4.802, 3.002, 3.52], [10.618, 2.519, 2.159], [0.163, 10.691, 10.833], [8.163, 1.478, 6.71], [6.25, 9.781, 8.156], [4.857, 1.925, 7.743], [10.747, 0.975, 5.103], [4.636, 7.597, 10.236], [4.11, 7.792, 3.087], [4.697, 4.791, 9.027], [7.027, 6.755, 9.41]], "In": [[8.056, 0.508, 0.022], [0.523, 4.383, 10.451], [10.229, 9.121, 2.579], [2.346, 2.052, 10.346], [4.682, 10.162, 0.664], [5.412, 2.207, 0.294], [3.881, 4.915, 5.84], [8.004, 3.614, 8.76], [9.456, 9.668, 8.315], [8.969, 6.675, 6.783], [1.547, 7.884, 0.543], [6.878, 7.335, 2.165], [10.726, 4.172, 5.963], [1.841, 6.089, 4.018], [5.372, 7.608, 5.869], [8.211, 9.36, 5.091], [9.735, 6.991, 10.352], [2.713, 1.687, 5.631], [2.227, 0.395, 2.643], [5.082, 10.39, 4.37], [1.649, 6.428, 7.828], [8.243, 4.208, 1.048], [2.987, 9.954, 8.444], [3.773, 5.057, 1.588], [0.873, 9.066, 5.684], [9.763, 6.151, 3.236]], "O": [[7.368, 7.842, 6.223], [7.621, 9.847, 9.442], [5.8, 8.464, 3.91], [5.11, 9.624, 6.521], [9.285, 4.769, 9.992], [6.552, 3.026, 4.217], [9.462, 10.426, 1.177], [0.842, 2.358, 6.159], [3.807, 9.665, 2.677], [7.059, 0.122, 4.144], [5.641, 8.364, 0.753], [3.388, 0.864, 7.395], [6.697, 2.18, 7.643], [0.711, 1.555, 0.856], [0.231, 4.744, 3.941], [10.358, 4.233, 1.478], [3.484, 7.263, 4.817], [6.533, 5.094, 8.681], [5.824, 5.558, 5.521], [2.599, 6.856, 2.105], [2.41, 3.944, 0.482], [4.296, 2.953, 6.251], [1.185, 9.745, 1.512], [8.533, 7.994, 3.315], [6.315, 0.56, 1.154], [7.829, 5.313, 2.832], [5.276, 3.544, 1.798], [1.842, 5.305, 6.002], [9.775, 0.752, 9.527], [3.181, 8.71, 10.292], [1.065, 3.014, 8.96], [1.051, 6.367, 9.916], [4.528, 5.808, 10.546], [10.029, 10.21, 4.369], [7.814, 10.52, 6.926], [4.454, 2.939, 9.341], [3.452, 4.272, 3.768], [0.736, 1.727, 3.51], [3.995, 1.351, 3.888], [0.442, 7.687, 4.091], [9.378, 2.682, 7.553], [4.939, 10.684, 9.26], [1.559, 0.29, 9.464], [8.716, 2.3, 2.19], [3.707, 5.722, 7.832], [7.409, 2.716, 10.565], [9.017, 1.896, 5.089], [5.686, 7.869, 8.708], [1.894, 10.691, 4.841], [5.136, 6.315, 2.562], [8.745, 5.078, 5.434], [10.561, 5.566, 7.521], [9.93, 8.498, 6.581], [8.581, 7.387, 8.706], [10.729, 8.905, 9.954], [7.666, 6.476, 0.334], [10.478, 7.204, 1.464], [10.697, 0.18, 6.977], [2.05, 8.438, 7.342], [3.569, 1.095, 0.919]]}}, "run_times": ["r²SCAN response to a field in our DFT code, 4 runs (100 atoms): 27 to 30 s each on one H100."]}